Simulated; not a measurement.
{"formula": "Rb3Zr2P5S18", "space_group": "Cc", "property": "orbital make-up of the electronic states", "method": {"name": "r²SCAN+rVV10, with Löwdin's projections of the states", "program": "our DFT code", "known_error": "In our tests on 61 crystals, our DFT code and VASP agreed within 0.05 eV on a centre and 1 point on a share nine times in ten, but another choice of orbitals often changes a share by 10 to 60% of itself, and typically moves a centre by 0.1 eV, or by 0.3 for an early metal's d and 0.7 for a metal's p."}, "notes": ["Our DFT code projects the states on free atoms' orbitals, made orthogonal by Löwdin's method, and our own script averages over energy, so counts and shares are approximate.", "A shell's centre is the mean energy of the middle 80% of its filled states, over all its element's atoms, and its marks are the means around their 10% and 90% points. Its count includes its share of the bonds, so a formally empty shell has one too.", "Energies are from the valence-band top, and states are counted down to −17 eV. A shell may have gaps between its marks, so its centre is a mean and needn't be a level. Weight in a distant band can pull a mark far out, and the centre too.", "The shares of the highest filled and the lowest empty state are means over any states that are degenerate with them. Those within 0.3 eV can differ, since a flatter band nearby can outweigh that state.", "The rest of the states lies in shells that aren't named, such as most elements' outer s, or in no orbital, as between the atoms. Most metals' empty p shells aren't projected on, so their neighbours' counts and shares take in part of that weight.", "These states are calculated without spin–orbit coupling, which would split Rb 4p.", "The remaining notes are on the crystal's structure and ground state.", "The gap in r²SCAN+rVV10 is typically 20 to 30% too narrow, by our tests."], "structure": {"cell": {"a": 9.371, "b": 9.674, "c": 33.649, "beta": 95.98}, "sites": [["Rb", "4a", 0, 0.1003, 0], ["Rb", "4a", 0.0302, 0.4215, 0.2056], ["Rb", "4a", 0.4466, 0.1067, 0.8887], ["Zr", "4a", 0.0959, 0.058, 0.7896], ["Zr", "4a", 0.4772, 0.2992, 0.0973], ["P", "4a", 0.0636, 0.2144, 0.8757], ["P", "4a", 0.0677, 0.1305, 0.6931], ["P", "4a", 0.1029, 0.2729, 0.5113], ["P", "4a", 0.1797, 0.4666, 0.0786], ["P", "4a", 0.2709, 0.2265, 0.3088], ["S", "4a", 0.0542, 0.2176, 0.3027], ["S", "4a", 0.0715, 0.0082, 0.8655], ["S", "4a", 0.1394, 0.2899, 0.9278], ["S", "4a", 0.1509, 0.2931, 0.8277], ["S", "4a", 0.1446, 0.5077, 0.0161], ["S", "4a", 0.163, 0.2215, 0.4589], ["S", "4a", 0.1802, 0.2382, 0.7386], ["S", "4a", 0.1867, 0.2595, 0.0848], ["S", "4a", 0.1869, 0.1031, 0.6463], ["S", "4a", 0.2061, 0.1711, 0.5587], ["S", "4a", 0.3247, 0.3925, 0.277], ["S", "4a", 0.3357, 0.2397, 0.371], ["S", "4a", 0.3507, 0.0434, 0.2903], ["S", "4a", 0.3761, 0.4535, 0.5978], ["S", "4a", 0.3906, 0.2639, 0.1697], ["S", "4a", 0.3947, 0.2479, 0.0216], ["S", "4a", 0.5209, 0.4481, 0.7192], ["S", "4a", 0.5183, 0.0367, 0.1089]], "relaxed_in": "r²SCAN+rVV10", "starting_structure": "a measured one from the Crystallography Open Database"}, "values": {"filled_shells": {"Rb 4p": {"electrons_per_atom": 6.0, "centre_eV": -10.06, "lower_mark_eV": -10.1, "upper_mark_eV": -10.0}, "Zr 4d": {"electrons_per_atom": 2.6, "centre_eV": null, "lower_mark_eV": null, "upper_mark_eV": -0.8}, "P 3p": {"electrons_per_atom": 2.8, "centre_eV": null, "lower_mark_eV": null, "upper_mark_eV": -3.7}, "S 3p": {"electrons_per_atom": 4.6, "centre_eV": -2.21, "lower_mark_eV": -5.8, "upper_mark_eV": -0.4}}, "shares_within_0.3_eV_of_the_valence_band_top_percent": {"S 3p": 94, "Zr 4d": 2, "P 3p": 1, "the rest": 3}, "shares_within_0.3_eV_of_the_conduction_band_bottom_percent": {"Zr 4d": 60, "S 3p": 22, "P 3p": 4, "the rest": 15}, "shares_of_the_highest_filled_state_percent": {"S 3p": 95, "Zr 4d": 2, "P 3p": 1, "the rest": 3}, "shares_of_the_lowest_empty_state_percent": {"Zr 4d": 62, "S 3p": 20, "P 3p": 3, "the rest": 14}}, "ground_state": {"method": "r²SCAN+rVV10", "program": "our DFT code", "energy_above_hull_meV_per_atom": 0, "magnetic_order": "none"}, "notes_on_the_results": {"notes": ["Part of Zr 4d lies far down, among the s bands, which pull its lower mark down to −9.7 eV, and can pull its centre too, which comes out at −2.81 eV, so neither is given as a value.", "Part of P 3p lies far down, among the s bands, which pull its lower mark down to −12.9 eV, and can pull its centre too, which comes out at −7.52 eV, so neither is given as a value.", "The highest energy at which Rb 4p holds most of the states is −9.97 eV, and the next band begins 1.20 eV above that."]}, "run_times": {"this_property": ["Our DFT code, r²SCAN+rVV10 single point with density of states (56 atoms, 48 k-points, 243-point k-mesh for the density of states): 22 min on 16 vCPUs (AMD EPYC)."]}}